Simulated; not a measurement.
{"fragment": "NBN", "formula": "BN2", "face": "Mo(321)", "about": "Part of a survey of atoms and small clusters of C, B, Si and P, some with N or O, which a precursor or co-reactant might leave in the thermal atomic layer deposition of Mo on itself. The slab was cut from the crystal at rev-vdW-DF2's lattice (a = 3.149 Å), and is 8.2 Å thick, with its lowest 45% of atoms held. It has narrow (110) terraces, between close-packed steps. In rev-vdW-DF2's tests of this slab with Cl, CO and an adatom, a finer k-mesh than the energies' moved an energy of adsorption by up to 0.02 eV (0.9%), a wider cell (where the site was the same) by 0.010 eV (0.5%), and more held layers by 0.007 eV (0.4%), where the percentages are of those energies' mean size.", "method": "Plane-wave PAW DFT. rev-vdW-DF2 made the structures and vibrations, from starts that learned potentials proposed, and r²SCAN+rVV10, optB88-vdW and RPBE are single points on those structures. optB88-vdW is close kin to rev-vdW-DF2, so their agreement shows little, and RPBE has no dispersion, so it binds large fragments too weakly. A star marks what is adsorbed. Each fragment is alone in its cell on a clean face, where a film that grows is crowded and rough. Energies are electronic, with no zero-point energy unless they say so. The slab is Mo66, with its lowest 30 atoms held, in a cell of 1.11 nm² by 22.5 Å, with a dipole correction. Its k-mesh is 2×2 shifted for structures and 3×3 for energies, which are extrapolated from a Gaussian smearing of 0.2 eV. Each energy had a search for lower electronic states. rev-vdW-DF2's also tested for a magnet, and the other methods have spin only where it found one. Free molecules and solids were relaxed in rev-vdW-DF2 too, in cells and meshes of their own, and each method has one cutoff for them and the slab. Atoms count as bonded within 1.22 times the sum of their covalent radii plus 0.1 Å, and hollows of different stacking aren't told apart. Wavenumbers are with the slab held still, so by the reduced mass the stretch of a bond to one of its atoms is too low, by up to about half where that atom is much the lighter.", "search": "The learned potential PET-MAD relaxed 112 starts, which were made by docking it at random sites. It then tried 64 changes to the lowest. Another learned potential relaxed 144 more starts. DFT relaxed 4 of the proposed structures.", "known_errors": ["Against 9 binding energies of H, O and small molecules on Ru, Rh and Ir, derived from measurements, the mean absolute error was 0.33 eV (29% of the mean size) in rev-vdW-DF2, 0.49 (43%) in r²SCAN+rVV10, 0.33 (29%) in optB88-vdW and 0.29 (25%) in RPBE. In rev-vdW-DF2, all of them were too strong. RPBE's error is mostly that of NH₃ and two alkanes, which it binds too weakly or not at all. In rev-vdW-DF2, 7 differences between them of over 0.2 eV (0.61 on average) were 25% off, and 100% had the right sign. So rev-vdW-DF2 missed our pass mark (0.2 eV and 25%, with differences under 50% off and 85% right in sign). Trends between faces are barely tested. No measured case had a halogen, a precursor or a large ligand, or was on Mo or a compound.", "No measured case had B, Si, P, a bare cluster or a C–C scission, and the error in an energy of formation grows with each atom.", "A random 75 early fragments were searched again, about three times as hard and from another seed. In rev-vdW-DF2 that found a state over 0.1 eV lower (3% of a mean formation energy) in 6 of them, by at most 0.8 eV. The larger ones among them had had about 50 to 65 starts on PET-MAD, where later ones have 112."], "formation_energy_eV": {"reaction": "2 NH3(g) + BH3(g) → NBN* + 4.5 H2(g)", "rev-vdW-DF2": -3.58, "r²SCAN+rVV10": -3.59, "optB88-vdW": -3.56, "RPBE": -2.56, "range": "1.03 eV, 31% of their mean size (0.03 eV without RPBE)", "signs": "agree"}, "in_rev-vdW-DF2": {"bonded": "N to 2 Mo; B to 3 Mo; N to 3 Mo", "bonds_to_the_slab_Å": {"N1–Mo(s)": [2.04, 2.12], "B2–Mo(s)": [2.36, 2.48, 2.5], "N3–Mo(s)": [2.07, 2.09, 2.28]}, "own_bonds_Å": {"N1–B2": 1.39, "B2–N3": 1.39}, "bader_charge_e": -1.67, "bader_charges_e": {"N1": -1.71, "B2": 1.78, "N3": -1.74}, "work_function_eV": {"clean": 4.45, "with_it": 4.71}, "d_band_centre_of_the_bonded_atoms_when_clean_eV": -0.19, "largest_move_of_a_slab_atom_Å": 0.13, "wavenumbers_cm-1": "221 271 320 342 381 410 534 885 1469", "poses_and_their_eV_above_it_on_the_structures_mesh": [["N to 2 Mo; B to 3 Mo; N to 3 Mo", 0.0], ["N to 2 Mo; B to 3 Mo; N to 3 Mo", 0.41], ["N to 3 Mo; B to 3 Mo; N to 2 Mo", 0.41], ["N to 3 Mo (×2); B to 4 Mo", 0.51]], "structure_Å": "N1 0.00 0.00 1.48; B2 0.87 0.86 0.82; N3 1.66 1.92 0.37; Mo(s) -1.49 0.39 0.13; Mo(s) 0.57 -1.48 0.07; Mo(s) 0.55 1.21 -1.49; Mo(s) 3.46 1.73 -0.67; Mo(s) 1.51 3.70 -0.66"}, "run_times": ["a search for a fragment's poses with the learned potential PET-MAD (69 atoms): 198 s on 16 vCPUs (AMD EPYC).", "relaxations with a learned potential, and not DFT (69 atoms): 18 s on one shared H100.", "rev-vdW-DF2 relaxation of a slab, 5 runs (66 to 69 atoms): 29 to 357 s each on 16 vCPUs (AMD EPYC, Intel Xeon).", "rev-vdW-DF2 single point on a slab, with a search for lower electronic states, 3 runs (66 to 69 atoms): 15 to 268 s each on 16 vCPUs (AMD EPYC).", "r²SCAN+rVV10 single point on a slab, with a search for lower electronic states, 2 runs (66 to 69 atoms): 109 to 227 s each on 16 vCPUs (AMD EPYC).", "optB88-vdW single point on a slab, with a search for lower electronic states, 2 runs (66 to 69 atoms): 31 to 86 s each on 16 vCPUs (AMD EPYC, Intel Xeon).", "RPBE single point on a slab, with a search for lower electronic states, 2 runs (66 to 69 atoms): 29 to 90 s each on 16 vCPUs (AMD EPYC, Intel Xeon).", "rev-vdW-DF2 force constants of an adsorbate by finite differences in the DFT code (69 atoms): 315 s on 16 vCPUs (AMD EPYC)."]}